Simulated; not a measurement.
{"subject": "Segregation of Si to the coincidence interface of Mo(110) with Ti-terminated TiN(111)", "series": ["Guests at the coincidence interface of Mo(110) with Ti-terminated TiN(111), in which the guest changes", "Si at the interfaces of Mo (bcc), in which the other material or the faces that meet changes"], "method": "Plane-wave PAW r²SCAN, at a cutoff of 510 eV, with no spin–orbit coupling, zero-point energy or entropy. The periodic cell has 175 sites and one guest for every 0.98 nm² of the interface, 7.7 Å from its images. Its size is fixed, and its second interface, whose atoms are held, is 13.5 Å away across the Mo. The learned potential PET-MAD proposed forms at the interface from 104 starts. r²SCAN relaxed 11 of those forms, mostly the likeliest to be lowest. The perfect crystal, in a cell of 128 sites, was searched likewise. The starts had the guest both on sites and in holes, and an atom that it replaces goes to the perfect crystal. A guest beside a vacancy wasn't tried, and a large one may lie lower there. Nor was it tried on the sites of the TiN or inside that, where it may lie lower. Relaxations ran to 0.015 eV/Å, looser than the program's default, on 4 k-points with a Gaussian smearing of 0.25 eV. Each energy is a single point on 24 k-points, at a smearing of 0.15 eV, with a search for lower electronic states, extrapolated to no smearing. In those the program solves a few k-points and interpolates to the rest, which isn't its default, and the search's trials take a coarser mesh. The other cells' meshes are about as dense. The other methods are such single points on r²SCAN's lowest structures, scaled to their own volume of Mo: PBEsol (480 eV, lengths × 0.9932) and RPBE (480 eV, lengths × 1.008). Neighbours are an element's atoms up to 1.25 times as far as its nearest. A segregation energy is a form's energy less that of the guest's lowest form in the perfect crystal, so a negative one means that the interface binds it. Whether the guest would dissolve or precipitate isn't tested.", "known_errors": "In our tests on 6 cases at interfaces, twice the area moved the lowest segregation energy by 0.04 eV on average (8% of the mean size, and at most 0.11 eV), and the change in the work of separation by 0.07 eV on average (8% of the mean size, and at most 0.18 eV). Harder searches on other potentials found a form over 0.05 eV lower, in the bulk or at the interface, in none of 20 random cases, and on the faces in 4 of 20. None of those tests had a compound wire or SiO2. ", "lab_check": "Too few measurements could be compared to pass or fail our segregation energies at interfaces. Against the only one, a loosely measured enthalpy at Al's interface with Al₂O₃, r²SCAN bound the guest too weakly, by 57% of the measured size.", "clean_interface": {"method": "r²SCAN", "surface_cells_of_wire_and_partner": [14, 13], "angle_between_their_shortest_lattice_vectors_deg": 0.8, "wire_strain_percent": 0, "partner_principal_strains_percent": [0.2, -2.7], "wire_thickness_A": 13.5, "partner_thickness_A": 9.7, "wire_atoms_in_a_full_layer": 14, "wire_atoms_added_at_the_interface": 0, "wires_outer_layers": [{"atoms": 14, "spacing_from_the_partners_first_layer_A": 2.35}], "pairs_across_the_interface": {"Mo-N": {"shortest_A": 3.59}, "Mo-Ti": {"shortest_A": 2.71, "within_3.77_A": {"pairs_per_nm2": 51.9, "mean_A": 3.07}}}, "work_of_separation_J_m2": 5.09, "work_of_parting_one_layer_within_the_wire_J_m2": 6.05, "found_by": "learned potentials' searches over translations and the number of the wire's atoms, with the lowest forms relaxed in r²SCAN. The orientation and termination were chosen, and the interface was kept sharp."}, "in_the_perfect_crystal": [{"form": "in place of Mo", "r²SCAN": {"site_without_the_guest": {"neighbours": "14 Mo at a mean 2.91 Å", "Voronoi_volume_A3": 15.6}, "guest_to_neighbours_A": {"Mo": [2.73, 2.74, 2.74, 2.74, 2.74, 2.74, 2.74, 2.74, 3.11, 3.11, 3.11, 3.11, 3.11, 3.11]}, "guest_Voronoi_volume_A3": 15.6, "largest_move_of_the_host_A": 0.04, "guest_Bader_charge_e": -0.56, "guest_Hirshfeld_moment_muB": 0.0}, "PBEsol": {"guest_Hirshfeld_moment_muB": 0.0}, "RPBE": {"guest_Hirshfeld_moment_muB": 0.0}}], "at_the_interface": [{"form": "in place of Mo, 1.2 Å from the plane", "such_places_per_nm2": 1.02, "r²SCAN": {"site_without_the_guest": {"neighbours": "10 Mo at a mean 2.89 Å, 3 Ti at a mean 2.97 Å and 3 N at a mean 4.15 Å", "Voronoi_volume_A3": 16.2}, "guest_to_neighbours_A": {"Mo": [2.65, 2.67, 2.68, 2.69, 2.76, 2.78, 3.04, 3.07, 3.1, 3.27], "Ti": [2.72, 3.04, 3.1], "N": [3.58, 4.39]}, "guest_Voronoi_volume_A3": 15.9, "largest_move_of_the_host_A": 0.07, "guest_Bader_charge_e": -0.84, "guest_Hirshfeld_moment_muB": 0.0, "segregation_energy_eV": -0.45}, "PBEsol": {"guest_Hirshfeld_moment_muB": 0.0}, "RPBE": {"guest_Hirshfeld_moment_muB": 0.0}}, {"form": "in place of Mo, 1.2 Å from the plane", "such_places_per_nm2": 1.02, "r²SCAN": {"site_without_the_guest": {"neighbours": "10 Mo at a mean 2.89 Å, 3 Ti at a mean 2.96 Å and 3 N at a mean 4.14 Å", "Voronoi_volume_A3": 16.1}, "guest_to_neighbours_A": {"Mo": [2.65, 2.67, 2.69, 2.7, 2.76, 2.78, 3.03, 3.07, 3.08, 3.25], "Ti": [2.72, 3.03, 3.1], "N": [3.58, 4.44, 4.45]}, "guest_Voronoi_volume_A3": 15.9, "largest_move_of_the_host_A": 0.08, "guest_Bader_charge_e": -0.85, "guest_Hirshfeld_moment_muB": 0.0, "segregation_energy_eV": -0.45}}, {"form": "in place of Mo, 1.2 Å from the plane", "such_places_per_nm2": 1.02, "r²SCAN": {"site_without_the_guest": {"neighbours": "10 Mo at a mean 2.89 Å and 3 Ti at a mean 2.92 Å", "Voronoi_volume_A3": 16.2}, "guest_to_neighbours_A": {"Mo": [2.67, 2.68, 2.73, 2.74, 2.8, 2.8, 3.02, 3.11, 3.13, 3.17], "Ti": [2.72, 2.93, 2.95]}, "guest_Voronoi_volume_A3": 15.9, "largest_move_of_the_host_A": 0.08, "guest_Bader_charge_e": -0.9, "guest_Hirshfeld_moment_muB": 0.0, "segregation_energy_eV": -0.44}}, {"form": "in place of Mo, 1.2 Å from the plane", "such_places_per_nm2": 1.02, "r²SCAN": {"site_without_the_guest": {"neighbours": "10 Mo at a mean 2.89 Å and 3 Ti at a mean 2.92 Å", "Voronoi_volume_A3": 16.1}, "guest_to_neighbours_A": {"Mo": [2.68, 2.68, 2.74, 2.75, 2.79, 2.79, 3.01, 3.09, 3.13, 3.14], "Ti": [2.72, 2.89, 3.0]}, "guest_Voronoi_volume_A3": 15.9, "largest_move_of_the_host_A": 0.07, "guest_Bader_charge_e": -0.9, "guest_Hirshfeld_moment_muB": 0.0, "segregation_energy_eV": -0.44}}, {"form": "in place of Mo, 1.2 Å from the plane", "such_places_per_nm2": 1.02, "r²SCAN": {"site_without_the_guest": {"neighbours": "10 Mo at a mean 2.90 Å and 3 Ti at a mean 2.94 Å", "Voronoi_volume_A3": 16.3}, "guest_to_neighbours_A": {"Mo": [2.67, 2.69, 2.72, 2.74, 2.8, 2.82, 3.03, 3.11, 3.13, 3.2], "Ti": [2.73, 2.87, 3.03]}, "guest_Voronoi_volume_A3": 16.0, "largest_move_of_the_host_A": 0.1, "guest_Bader_charge_e": -0.89, "guest_Hirshfeld_moment_muB": 0.0, "segregation_energy_eV": -0.4}}, {"form": "in place of Mo, 1.2 Å from the plane", "such_places_per_nm2": 1.02, "r²SCAN": {"site_without_the_guest": {"neighbours": "10 Mo at a mean 2.89 Å and 3 Ti at a mean 2.92 Å", "Voronoi_volume_A3": 16.0}, "guest_to_neighbours_A": {"Mo": [2.68, 2.69, 2.74, 2.76, 2.78, 2.78, 3.0, 3.08, 3.08, 3.14], "Ti": [2.73, 2.85, 3.1]}, "guest_Voronoi_volume_A3": 15.9, "largest_move_of_the_host_A": 0.08, "guest_Bader_charge_e": -0.9, "guest_Hirshfeld_moment_muB": 0.0, "segregation_energy_eV": -0.39}}, {"form": "in place of Mo, 1.2 Å from the plane (the roomiest site)", "such_places_per_nm2": 1.02, "r²SCAN": {"site_without_the_guest": {"neighbours": "10 Mo at a mean 2.91 Å, 3 Ti at a mean 2.97 Å and 3 N at a mean 3.97 Å", "Voronoi_volume_A3": 16.5}, "guest_to_neighbours_A": {"Mo": [2.67, 2.71, 2.71, 2.75, 2.79, 2.82, 3.06, 3.09, 3.14, 3.22], "Ti": [2.75, 2.82, 3.16]}, "guest_Voronoi_volume_A3": 16.2, "largest_move_of_the_host_A": 0.13, "guest_Bader_charge_e": -0.88, "guest_Hirshfeld_moment_muB": 0.0, "segregation_energy_eV": -0.3}}, {"form": "in place of Mo, 3.4 Å from the plane (the tightest site)", "such_places_per_nm2": 1.02, "r²SCAN": {"site_without_the_guest": {"neighbours": "14 Mo at a mean 2.90 Å", "Voronoi_volume_A3": 15.5}, "guest_to_neighbours_A": {"Mo": [2.67, 2.72, 2.72, 2.74, 2.74, 2.75, 2.75, 2.76, 3.04, 3.09, 3.09, 3.11, 3.12, 3.14]}, "guest_Voronoi_volume_A3": 15.5, "largest_move_of_the_host_A": 0.08, "guest_Bader_charge_e": -0.55, "guest_Hirshfeld_moment_muB": 0.0, "segregation_energy_eV": 0.1}}], "lowest_form": {"segregation_energy_eV": {"r²SCAN": -0.45, "PBEsol": -0.4, "RPBE": -0.43}, "agreement": "The methods agree on the sign. In r²SCAN, PBEsol and RPBE the interface binds the guest. They span 0.05 eV, or 11% of the largest."}, "cohesion": {"method": "The cell is parted between its two materials by 13 Å of vacuum, with a dipole correction, and relaxed. The change in the work of separation is the guest's energy on the faces less that in its lowest form at the interface (Rice and Wang's measure), so a positive one strengthens it and a negative one embrittles it. This is ideal brittle parting, with no plasticity, and it matters only as far as the guest gathers there. r²SCAN relaxed 4 of the potential's forms on the faces. The two materials stay joined at the cell's second interface.", "lab_check": "This sort missed its lab check, of the sign of a guest's effect on adhesion. With the guest in the lowest form that counted on either face, r²SCAN (in some cases r²SCAN+rVV10) had the right sign in 12 of 13 cases where it lowers a measured adhesion, and in 6 of 11 where it raises one (3 of 11 before we found values on oxides' faces unsound, and stopped counting them). With the guest kept on the wire's face those were 9 of 13 and 9 of 11. Most of the measurements are loose, and a bare face can be far more reactive than a real one.", "doubts": ["Some of these results are doubtful; see the notes after them."], "with_the_guest_on_the_face_of_the_wire": {"form": "in place of Mo, in the outermost plane of the face of Mo", "r²SCAN": {"site_without_the_guest": {"neighbours": "10 Mo at a mean 2.87 Å"}, "guest_to_neighbours_A": {"Mo": [2.69, 2.7, 2.71, 2.71, 2.72, 2.73, 3.06, 3.06, 3.09, 3.09]}, "largest_move_of_the_host_A": 0.07, "guest_Bader_charge_e": -0.61, "guest_Hirshfeld_moment_muB": 0.0, "change_in_work_function_eV": -0.04, "segregation_energy_eV": -1.17}, "PBEsol": {"guest_Hirshfeld_moment_muB": 0.0}, "RPBE": {"guest_Hirshfeld_moment_muB": 0.0}, "change_in_work_of_separation_eV_per_guest": {"r²SCAN": -0.72, "PBEsol": -0.67, "RPBE": -0.66}, "at_this_coverage": {"r²SCAN": {"J_m2": -0.12, "percent_of_the_clean_work": -2.3}}, "agreement": "The methods agree on the sign. In r²SCAN, PBEsol and RPBE it lowers the work of separation of the interface. They span 0.06 eV, or 8% of the largest."}, "with_the_guest_on_the_face_of_the_other_material": {"form": "added, 1.9 Å beyond the outermost plane of the face of TiN", "r²SCAN": {"guest_to_neighbours_A": {"Ti": [2.51, 2.52, 2.53], "N": [3.44, 3.49, 3.5]}, "largest_move_of_the_host_A": 0.03, "guest_Bader_charge_e": -1.16, "guest_Hirshfeld_moment_muB": 0.06, "change_in_work_function_eV": 0.16, "segregation_energy_eV": 0.1}, "PBEsol": {"guest_Hirshfeld_moment_muB": 0.01}, "RPBE": {"guest_Hirshfeld_moment_muB": 0.03}, "change_in_work_of_separation_eV_per_guest": {"r²SCAN": 0.56, "PBEsol": 0.58, "RPBE": 0.4}, "at_this_coverage": {"r²SCAN": {"J_m2": 0.09, "percent_of_the_clean_work": 1.8}}, "agreement": "The methods agree on the sign. In r²SCAN, PBEsol and RPBE it raises the work of this parting, which isn't the easiest. They span 0.18 eV, or 31% of the largest."}, "notes_on_the_results": {"doubts": ["In r²SCAN, PBEsol and RPBE, on the faces, the cell without the guest is magnetic, and the guest can change its moments."]}}, "structure": {"about": "The lowest form at the interface, relaxed in r²SCAN, in Å, from the guest outwards. The interface is normal to z.", "cell": [[7.276, 2.573, 0.0], [-1.819, 12.863, 0.0], [1.408, 1.398, 23.122]], "atoms": "Si 0.00 0.00 0.00; Mo 0.88 1.22 -2.18; Mo 2.67 -0.08 0.05; Mo -0.90 2.52 0.06; Mo -2.69 -0.07 0.06; Ti 0.13 -1.33 2.37; Mo -0.97 -1.38 -2.19; Mo 0.79 -2.67 0.05; Ti -1.45 1.23 2.36; Mo -1.83 1.18 -2.12; Mo 1.72 -1.36 -2.15; Mo 1.84 2.49 0.07; Ti 1.49 1.25 2.41; Mo -1.91 -2.65 0.06; N 0.07 0.39 3.56; Ti -2.84 -1.35 2.43; Ti 3.12 -1.33 2.43; Mo -0.04 3.78 -2.14; N -1.30 -2.17 3.59; Mo -0.07 -0.09 -4.39; Mo -3.65 2.48 0.08; Mo 3.52 -2.68 0.06; Mo -3.68 -1.37 -2.16; N 1.65 -2.16 3.58; Ti 0.02 3.81 2.39; Mo -0.09 -3.95 -2.16; N -2.86 0.38 3.60; N 3.02 0.39 3.61; Ti -1.17 -3.89 2.42; N -1.43 2.96 3.59; N 1.49 2.96 3.60; Ti 1.80 -3.89 2.41; Ti -1.35 -0.46 4.79; Ti 1.59 -0.47 4.79; Mo 2.69 3.77 -2.13; Mo -0.97 2.48 -4.38; Mo 0.87 5.05 0.08; Mo 2.66 -0.09 -4.40; Mo -2.79 3.76 -2.13; Mo -2.79 -0.09 -4.38; Mo 0.84 -2.66 -4.39; Mo 2.65 -3.95 -2.15; Ti 0.04 2.10 4.78; Mo -2.81 -3.95 -2.18; Mo 1.76 2.48 -4.38; Ti -2.88 3.82 2.40; Ti 2.92 3.82 2.40; Mo -1.04 -5.27 0.06; Mo -1.90 5.04 0.08; Mo -1.89 -2.66 -4.39; Mo 1.69 -5.28 0.06; Ti 0.22 -3.02 4.79; N 0.31 -4.73 3.58; Ti -2.89 2.11 4.79; Ti 2.98 2.10 4.80; N 0.14 -1.32 6.06; Mo -3.69 2.47 -4.35; Mo 3.56 -2.65 -4.37; Ti -2.73 -3.03 4.81; N -1.39 1.25 6.06; N 1.54 1.25 6.06; Ti 3.17 -3.02 4.80; N -2.65 -4.74 3.58; N 0.01 5.55 3.59; Mo 0.85 5.05 -4.36; N 3.25 -4.73 3.58; Mo 0.84 1.19 -6.63; N -2.80 -1.32 6.06; Mo -0.98 -1.38 -6.63; Ti 1.46 4.68 4.80; Ti -1.46 4.69 4.80; Mo -0.98 -5.24 -4.37; Ti 0.40 -6.46 2.40; Mo 1.76 6.34 -2.13; Mo 0.84 -6.53 -2.13; N 3.08 -1.32 6.06; Mo -1.89 5.05 -4.36; Mo -1.89 1.19 -6.62; Mo 1.75 -1.38 -6.62; Ti 1.50 6.40 2.40; Mo 1.75 -5.24 -4.37; Mo -1.90 -6.53 -2.14; N 0.03 3.82 6.05; N -2.91 5.55 3.58; N 2.93 5.54 3.60; N -1.24 -3.89 6.06; Ti 0.11 0.38 7.32; Ti -2.53 -6.46 2.40; N 1.71 -3.89 6.05; Ti -1.17 -5.59 4.80; Ti 1.77 -5.59 4.80; Mo -0.07 3.76 -6.60; Mo -0.08 -3.95 -6.61; Mo -3.71 -1.38 -6.62; N -2.89 3.82 6.05; Ti -1.31 -2.20 7.32; N 2.96 3.82 6.06; Ti 1.63 -2.20 7.31; Ti -2.82 0.38 7.32; Ti 3.04 0.37 7.32; Ti -1.40 2.96 7.32; Mo 2.62 7.60 0.07; Ti 1.53 2.96 7.32; Mo 2.66 3.77 -6.62; Mo -2.80 3.76 -6.60; Mo 2.65 -3.95 -6.61; Mo -2.80 -3.95 -6.62; N 4.66 -3.89 6.05; N -1.37 -0.48 8.53; N 1.55 -0.49 8.53; Ti 0.25 -4.76 7.31; N 0.07 2.10 8.52; Mo -0.08 -0.09 -8.86; Ti 4.58 -2.20 7.31; N 1.45 6.40 6.05; N -1.49 6.39 6.05; N 0.16 -3.06 8.54; Ti 2.88 7.27 4.80; Ti 0.01 5.54 7.32; N -2.85 2.11 8.52; Mo -1.00 2.47 -8.84; Mo 2.66 -0.09 -8.86; N 2.99 2.10 8.52; Mo 0.85 -2.66 -8.85; Ti 3.21 -4.76 7.31; Mo -2.81 -0.09 -8.86; Mo 1.75 6.33 -6.60; Mo 0.84 -6.53 -6.60; Mo 1.73 2.48 -8.85; Mo -2.80 -7.81 -4.37; Mo -1.88 -2.66 -8.85; Mo -1.89 -6.52 -6.60; N -2.79 -3.06 8.54; N 3.13 -3.05 8.53; Ti -2.94 5.54 7.31; Ti 2.95 5.54 7.32; Ti 0.05 -1.33 9.72; N -1.43 4.69 8.52; N 1.50 4.69 8.52; Mo -3.73 2.47 -8.83; Mo 3.58 -2.67 -8.83; Ti -1.39 1.25 9.72; Ti 1.50 1.24 9.72; Mo 0.82 5.05 -8.83; Ti -2.87 -1.33 9.72; Ti 2.99 -1.33 9.71; N -1.19 -5.62 8.52; Mo -0.97 -5.24 -8.82; Mo -1.91 5.05 -8.81; N 1.78 -5.61 8.52; Mo 1.75 -5.24 -8.80; Ti 0.08 3.83 9.72; Ti -1.32 -3.90 9.70; Ti 1.65 -3.89 9.69; Ti -2.84 3.84 9.71; Ti 2.99 3.83 9.72; Mo 0.80 1.18 -11.08; Mo -0.95 -1.36 -11.08; Mo 1.80 -1.35 -11.06; Mo -1.96 1.17 -11.08; Ti 4.64 -3.88 9.69; N 2.91 7.25 8.52; Mo -0.16 3.72 -11.04; Ti -1.48 6.41 9.69; Ti 1.49 6.41 9.70; Mo -0.02 -3.92 -11.05; Mo -3.71 -1.37 -11.08; Mo -2.87 3.72 -11.03; Mo -2.74 -3.91 -11.05; Mo 2.71 -3.93 -11.06; Mo -4.71 1.16 -11.06; Mo -2.81 -7.81 -8.81; Mo 1.73 6.31 -11.03; Mo 0.86 -6.53 -11.05; Mo -1.85 -6.52 -11.06"}, "run_times": ["relaxations with the learned potential PET-MAD, which propose the guest's sites, 3 runs (128 to 175 atoms): 60 to 339 s each on 16 vCPUs (AMD EPYC, Intel Xeon).", "r²SCAN relaxation, 18 runs (128 to 176 atoms): 151 to 987 s each on 8 vCPUs (AMD EPYC, Intel Xeon).", "r²SCAN single point, with a search for lower electronic states, in the DFT code, 13 runs (128 to 176 atoms): 35 to 128 s each on one H200.", "r²SCAN single point, with a search for lower electronic states, in the DFT code (128 atoms): 518 s on 16 vCPUs (AMD EPYC).", "PBEsol stresses of the perfect crystal, for its lattice, in the DFT code (1 atoms): 5 s on 16 vCPUs (AMD EPYC).", "PBEsol single point, with a search for lower electronic states, in the DFT code, 2 runs (128 atoms): 269 to 347 s each on 16 vCPUs (AMD EPYC, Intel Xeon).", "RPBE stresses of the perfect crystal, for its lattice, in the DFT code (1 atoms): 4 s on 16 vCPUs (AMD EPYC).", "RPBE single point, with a search for lower electronic states, in the DFT code, 2 runs (128 atoms): 164 to 321 s each on 16 vCPUs (AMD EPYC).", "PBEsol single point, with a search for lower electronic states, in the DFT code, 3 runs (175 to 176 atoms): 35 to 88 s each on one H200.", "PBEsol single point, with a search for lower electronic states, in the DFT code, 2 runs (175 atoms): 31 to 40 s each on one H100.", "RPBE single point, with a search for lower electronic states, in the DFT code, 4 runs (175 to 176 atoms): 37 to 89 s each on one H200.", "RPBE single point, with a search for lower electronic states, in the DFT code (175 atoms): 31 s on one H100.", "r²SCAN relaxation, 6 runs (175 to 176 atoms): 28 to 44 s each on one H200."]}